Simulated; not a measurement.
{"formula": "AuSn2Bi", "space_group": "R3m", "property": "electric field gradients and quadrupole couplings", "method": {"name": "r²SCAN+rVV10", "program": "dft", "known_error": "These runs use's own PAW data, which differ from the ground state's."}, "notes": ["Spin–orbit coupling is left out, which can move the gradients at and beside Au, Sn and Bi. In our tests it moved some heavy elements' by next to nothing, and Bi's in Bi₂Se₃ by over half."], "caution": "Some of these results are doubtful; see the notes after them.", "structure": {"cell": {"a": 4.28, "c": 20.334}, "sites": [["Au", "3a", 0, 0, 0], ["Sn", "3a", 0, 0, 0.3992], ["Sn", "3a", 0, 0, 0.5976], ["Bi", "3a", 0, 0, 0.8348]], "relaxed_in": "r²SCAN+rVV10", "starting_structure": "a calculated one from the Alexandria database"}, "values": {"sites": {"Au": {"Vzz_1e21_V_per_m2": 7.09, "asymmetry": 0.0, "isotope": "197Au", "quadrupole_coupling_size_MHz": 93.8, "highest_NQR_line_MHz": 46.9}, "Sn1": {"Vzz_1e21_V_per_m2": 5.66, "asymmetry": 0.0}, "Sn2": {"Vzz_1e21_V_per_m2": 3.26, "asymmetry": 0.0}, "Bi": {"Vzz_1e21_V_per_m2": 30.2, "asymmetry": 0.0, "Vzz_axis": "along c (towards a neighbouring Au)", "isotope": "209Bi", "quadrupole_coupling_size_MHz": 308, "highest_NQR_line_MHz": 51.4}}}, "ground_state": {"method": "r²SCAN+rVV10", "program": "dft", "energy_above_hull_meV_per_atom": 103, "magnetic_order": "none"}, "notes_on_the_results": {"notes": ["The gradients are for atoms at rest. Vzz is the tensor's principal value of largest size. A coupling is the size of eQVzz/h, for the isotope's tabulated quadrupole moment Q (Stone, IAEA, INDC(NDS)-0833, 2021, and for Bi arXiv:2503.19488). A site's number counts its element's sites in the structure's order.", "By Löwdin's projections in the DFT code, Bi's p orbital along the axis of Vzz holds 0.95 electrons, and the two across it 1.07 each on average. These counts move charge from anions to cations, so they compare only between sites with like neighbours, and to about 0.03 electron. In our tests an imbalance of under 0.2 electron followed the gradient poorly.", "The gradient at Au is less sure than the known error says. Those of linear gold(I) were 11 to 38% too small, and those of square-planar gold(III) up to 1.9 mm/s off, most of all where the measured one is near zero.", "At Au, Sn1 and Sn2, a coarser mesh of k-points may change the gradient by up to a quarter, or by 0.04 × 10²¹ V/m² where it is small."]}, "run_times": {"this_property": ["r²SCAN+rVV10 single point with electric field gradients (4 atoms, 10,584 k-points): 4.2 min on 4 vCPUs (Intel Xeon).", "r²SCAN+rVV10 single point with electric field gradients on a coarser k-mesh as a check (4 atoms, 4,000 k-points): 2.0 min on 4 vCPUs (Intel Xeon).", "r²SCAN+rVV10 single point (4 atoms, 2,048 k-points): 56 s on 4 vCPUs (Intel Xeon).", "Together these used 29 vCPU-minutes."]}}